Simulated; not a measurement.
{"formula": "Ba2Pd5In4", "space_group": "Fmmm", "property": "surface energy and work function", "of": {"face": "(0 0 1)", "termination": "half a plane of Pd, with Ba at 1.91 Å beneath it as cut"}, "method": {"name": "r²SCAN on a slab", "program": "dft"}, "notes": ["The cut leaves half of one plane on each side, and a face that ends in a whole plane can have very different values.", "The cut breaks 12.5 Ba–In (4.27 Å), 12.5 Ba–Pd (3.59 Å) and 12.5 Pd–In (2.69 Å) bonds per nm², for the two new faces together.", "The slab is bare and stoichiometric. A learned potential (PET-OMat) chose its cut and starting positions, from which r²SCAN relaxed it."], "caution": "Some of these results are doubtful; see the notes after them.", "structure": {"cell": {"a": 6.129, "b": 10.471, "c": 16.369}, "sites": [["Ba", "8i", 0, 0, 0.367], ["Pd", "4a", 0, 0, 0], ["Pd", "8e", 0.25, 0.25, 0], ["Pd", "8f", 0.25, 0.25, 0.25], ["In", "16m", 0, 0.1621, 0.1275]], "relaxed_in": "r²SCAN", "starting_structure": "a calculated one from the Alexandria database", "slab": {"atoms": 44, "thickness_A": 16.4, "surface_cell": {"a": 6.13, "b": 10.47, "gamma": 90.0}}}, "values": {"surface_energy_J_per_m2": null, "work_function_eV": null}, "ground_state": {"method": "r²SCAN", "program": "dft", "energy_above_hull_meV_per_atom": 47, "magnetic_order": "none"}, "notes_on_the_results": {"notes": ["More than 3.5 Å below the face, neighbouring atoms move 0.6 Å against each other as the slab relaxes, so it may no longer be a piece of this crystal. So its figures are unreliable, and none is given as a value."], "on_the_method": {"known_error": "None applies, since it gives no value."}}, "run_times": {"this_property": ["The learned potential PET-OMat, first guess at the structure, which DFT may not use (11 atoms): 11 s on 4 vCPUs (AMD EPYC).", "The learned potential PET-OMat, screening and relaxations of candidate slabs, 3 runs (at most 112 atoms): from 52 s (1 face) to 6.1 min (14 faces) on 16 vCPUs (AMD EPYC), summing to 8.3 min.", "r²SCAN relaxation in a fixed cell, 6 runs (cell with vacuum): from 26 s (22 atoms, 36 k-points, 5 steps) to 4.7 min (33 atoms, 30 k-points, 6 steps) on 16 vCPUs, summing to 13 min.", "r²SCAN single point, 12 runs: from 31 s (22 atoms, 81 k-points, cell with vacuum) to 6.2 min (66 atoms, 36 k-points, cell with vacuum) on 16 vCPUs, summing to 20 min.", "Together these used 11 vCPU-hours.", "These runs were for 6 cuts of its faces together."]}}